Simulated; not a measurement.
{"property": "XPS core-level shifts at a defect", "host": "bixbyite Y₂O₃", "formula": "Y2O3", "space_group": "Ia-3", "defect": "Ge on a site of Y next to N on a site of O", "symbol": "Ge_Y–N_O(0)", "charge": 0, "series": ["Core-level shifts of Ge in bixbyite Y₂O₃", "Core-level shifts of N in bixbyite Y₂O₃", "Core-level shifts of the host's atoms around a guest on a site of Y next to N on a site of O in bixbyite Y₂O₃"], "method": "Every value is calculated by DFT, and not measured, in the plane-wave PAW program VASP 6.6.1. The cell has 160 sites, on a lattice from r²SCAN in our DFT code, with one mean-value k-point, a cutoff of 410 eV, a finer grid for the density than usual and the PAW files Ge_d_GW, N, O and Y_sv. The start is the lowest state of this charge in an earlier search of many sites, shapes and spins, in r²SCAN and HSE06. Its relaxation is in the meta-GGA r²SCAN, as a closed shell. That state's bonds, charges and core levels are used to choose at most three atoms, within 5.5 Å of the defect. On that structure, r²SCAN, the screened hybrid HSE06 and the GGA PBEsol give each one's binding energy as the difference of two total energies (ΔSCF), without and with a whole core hole. Its electron leaves the cell, the valence electrons relax, and the atoms and the other core electrons are held. The hole has no spin, and there is no spin–orbit coupling. Such an energy holds a constant of the PAW file, so only its shift is given, from a reference in the same supercell. Our own code aligns each cell with the perfect one by its far atoms' core levels, and takes out the potential of a charged defect's images, as Kumagai and Oba's point charges (Phys. Rev. B 89, 195205) in the crystal's calculated static permittivity. Bader charges are from critic2, with the smooth valence density summed in the whole density's basins, so they can differ from all-electron ones. The warm-ups start from neutral atoms' density, which in a charged cell draws a harmless warning from VASP's mixer (BRMIX).", "definitions": "A positive shift is to a higher binding energy. It's that between two peaks of one sample, with one Fermi level, in the limit of few defects. A defect that moves the Fermi level also moves all the peaks together, which isn't counted. A charged defect's own potential is counted, with no screening by free carriers or by a nearby defect of the other sign. The initial-state part is from the Kohn–Sham core level in the ground state, and the screening part is the rest, which is negative where the electrons screen the hole better than at the reference. The final state is the one that an SCF with a closed shell reached, and there are no satellites, widths or intensities. Few atoms lie beside a dilute defect, so a shift doesn't show that its peak could be seen. A small v is a vacancy.", "lab_check": "This method missed its lab check, whose mark was a mean miss of 25%. On 36 shifts of a host's atom with one or two known bonds changed, r²SCAN's mean miss was 0.63 eV, or 56% of the measured shifts' mean size (59% in HSE06 and 52% in PBEsol). Of the 34 that were measured at 0.3 eV or more, it gave 33 the right sign and 1 almost no shift, but it gave the smaller shift of Si–H in silicon the wrong sign. All are lines of O, C, Si, Ge or As, so no metal's line was checked, and none was measured at a lone defect in a bulk crystal. They are of the same bond at a surface, at an interface or in a film, where its strain, screening and charge differ. Our shift was too large in 13 of the 14 where our defect was charged (mostly O–H), and too small in 15 of the 22 where it was neutral. On 6 shifts between two forms of a guest, mostly in heavily doped or implanted samples, r²SCAN's mean miss was 2.55 eV (89%), with every sign right. Most of that miss is from two shifts in SiO₂ between forms of opposite charge, which it made about 2.5 times too large.", "known_error": "In our tests in r²SCAN, a cell about twice as large moved 35 shifts at 16 charged defects by a mean 0.02 eV (1.5% of their mean size) and at most 0.08, and 12 shifts at 6 neutral ones by a mean 0.04 eV (6%) and at most 0.15, at a deep defect in silicon. A cutoff of 600 eV with harder PAW files for the light elements moved 20 shifts by a mean 0.01 eV (0.7%). Like atoms' core levels in the perfect cells differ by up to 0.04 eV, and mostly by under 0.01, so a shift of under 0.1 eV means little. Searching 61 defects again, with three times the random moves, found a lower state at 7 of their 183 stable charges (4%).", "lines": [{"line": "Ge 2p", "atom": "Ge1", "which": "the defect's own Ge", "neighbours_in_r²SCAN": "1 N at 1.83 Å and 3 O at 1.86 to 1.88 Å", "Bader_charge_in_r²SCAN_e": 2.22, "against": "the line of Ge_Y(+1) in the same crystal", "shift_eV": {"r²SCAN": -1.0, "HSE06": -1.03, "PBEsol": -0.92}, "agreement_between_methods": "The three methods agree on the sign. They span 0.11 eV, or 11% of their mean size.", "parts_in_r²SCAN_eV": {"initial_state": -0.82, "screening": -0.18}, "alignment_and_images_included_in_r²SCAN_eV": -0.23, "reference_sites_in_r²SCAN": [{"neighbours": "4 O at 1.82 Å", "Bader_charge_e": 2.39}]}, {"line": "N 1s", "atom": "N2", "which": "the defect's own N", "neighbours_in_r²SCAN": "1 Ge at 1.83 Å and 3 Y at 2.39 to 2.45 Å", "Bader_charge_in_r²SCAN_e": -1.76, "against": "the line of N_O(-1) in the same crystal", "shift_eV": {"r²SCAN": 1.55, "HSE06": 1.59, "PBEsol": 1.43}, "agreement_between_methods": "The three methods agree on the sign. They span 0.16 eV, or 11% of their mean size.", "parts_in_r²SCAN_eV": {"initial_state": 1.45, "screening": 0.1}, "alignment_and_images_included_in_r²SCAN_eV": 0.22, "reference_sites_in_r²SCAN": [{"neighbours": "4 Y at 2.21 to 2.29 Å", "Bader_charge_e": -1.89}]}, {"line": "Y 3d", "atom": "Y7", "which": "the Y whose bonds the defect changes most, or one of several such, which is on or near a site of its own, 2.4 Å from the nearest part of the defect", "neighbours_in_r²SCAN": "5 O at 2.17 to 2.41 Å and 1 N at 2.44 Å", "Bader_charge_in_r²SCAN_e": 2.18, "against": "the line of Y on the same kind of site in the perfect crystal", "shift_eV": {"r²SCAN": -0.33, "HSE06": -0.34, "PBEsol": -0.31}, "shift_from_the_mean_line_of_all_its_sites_eV": {"r²SCAN": -0.35, "HSE06": -0.37, "PBEsol": -0.33}, "agreement_between_methods": "The three methods agree on the sign. They span 0.03 eV, or 9% of their mean size.", "parts_in_r²SCAN_eV": {"initial_state": -0.22, "screening": -0.11}, "alignment_and_images_included_in_r²SCAN_eV": -0.02, "reference_sites_in_r²SCAN": [{"share": 0.25, "neighbours": "6 O at 2.28 Å", "Bader_charge_e": 2.21, "shift_from_the_mean_eV": 0.08}, {"is_this_atom's": true, "share": 0.75, "neighbours": "6 O at 2.25 to 2.33 Å", "Bader_charge_e": 2.2, "shift_from_the_mean_eV": -0.03}]}], "structure_in_r²SCAN": {"shape": "One Ge lies on a 6-fold site of Y, with 1 N at 1.83 Å and 3 O at 1.86 to 1.88 Å. One N lies 0.47 Å from a 4-fold site of O, with 1 Ge at 1.83 Å, 3 Y at 2.39 to 2.45 Å and 4 O at 2.97 to 3.09 Å. Those two atoms are 1.83 Å apart. The site of Y that holds Ge is of kind 2 of 2, which has 6 O at 2.25 to 2.33 Å in the perfect crystal.", "largest_force_eV_per_Å": 0.03, "triplet_above_the_closed_shell_at_this_structure_and_k_point_eV": 3.59, "nearest_and_most_shifted_atoms": {"columns": "atom, x, y and z (Å from the defect's middle), Bader charge (e), and initial-state shift (eV; Ge 2p, N 1s, O 1s and Y 3d) from its own site in the perfect crystal, or for one of the defect's own atoms from its reference", "rows": ["Ge1 0.412 0.551 0.603 +2.22 -0.82", "N2 -0.411 -0.550 -0.603 -1.76 +1.45", "O3 1.630 1.594 -0.340 -1.42 +0.74", "O4 1.614 -0.330 1.719 -1.42 +0.77", "O5 -0.400 1.698 1.848 -1.40 +0.75", "Y6 0.517 -2.322 -1.919 +2.18 +0.10", "Y7 -2.103 -1.998 0.387 +2.18 -0.22", "Y8 -2.090 0.653 -1.917 +2.19 -0.10", "O9 -1.287 2.382 -0.848 -1.43 -0.53", "O10 -1.295 -1.145 2.206 -1.43 -0.52", "O11 -0.763 -3.625 -0.487 -1.47 -0.04", "O12 -3.508 -0.429 -0.486 -1.47 -0.06", "O13 1.671 -0.777 -3.059 -1.47 -0.01", "Y14 0.460 2.940 -2.001 +2.20 -0.12", "Y15 0.457 -1.719 3.344 +2.20 -0.11", "O16 -0.759 1.646 -3.524 -1.47 -0.12", "Y17 0.544 3.583 3.289 +2.20 +0.41", "O18 -3.231 -3.248 1.937 -1.46 -0.20"]}, "references": {"Ge_Y(+1)": "One Ge lies on a 6-fold site of Y, with 4 O at 1.82 Å. The site of Y that holds Ge is of kind 2 of 2, which has 6 O at 2.25 to 2.33 Å in the perfect crystal.", "N_O(-1)": "One N lies on a 4-fold site of O, with 4 Y at 2.21 to 2.29 Å."}, "primitive_cell_Å": ["5.3045 5.3045 5.3045", "5.3045 -5.3045 -5.3045", "-5.3045 5.3045 -5.3045"], "supercell_matrix": [[-1, 1, 0], [0, -1, 1], [1, 2, 1]], "nearest_image_Å": 15}, "run_times": ["r²SCAN relaxation in VASP, with core levels and a triplet's single point, 3 runs (160 atoms): 1,280 to 1,400 s each on 16 vCPUs (AMD EPYC).", "r²SCAN relaxation of the perfect cell in VASP, with core levels (160 atoms): 748 s on 16 vCPUs (AMD EPYC).", "r²SCAN single point in VASP, and its Bader charges in critic2, 4 runs (160 atoms): 571 to 1,003 s each on 16 vCPUs (AMD EPYC, Intel Xeon).", "r²SCAN single points without a core hole and with each, in VASP, from a semilocal warm-up, 5 runs (160 atoms): 701 to 2,099 s each on 16 vCPUs (AMD EPYC, Intel Xeon).", "HSE06 single point without a core hole, in VASP, from a semilocal warm-up, 4 runs (160 atoms): 2,365 to 5,679 s each on 16 vCPUs (AMD EPYC, Intel Xeon).", "HSE06 single point with a core hole, in VASP, from a semilocal warm-up, 8 runs (160 atoms): 2,550 to 4,831 s each on 16 vCPUs (AMD EPYC, Intel Xeon).", "PBEsol single points without a core hole and with each, in VASP, from a semilocal warm-up, 5 runs (160 atoms): 345 to 2,177 s each on 16 vCPUs (AMD EPYC).", "PBEsol single point without a core hole, in VASP, from a semilocal warm-up (160 atoms): 372 s on 16 vCPUs (AMD EPYC)."]}